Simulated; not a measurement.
{"formula": "BaGd2ZnO5", "space_group": "Pnma", "property": "the electronic and static permittivities, Born charges and optical vibrations at Γ", "method": {"name": "the dielectric response, starting from the crystal as relaxed in r²SCANh", "program": "our DFT code", "run_in": "r²SCAN, with HSE06's ε∞", "as_run": ["A magnet's response isn't set up here in r²SCANh, so the crystal was relaxed again in r²SCAN. Its cell is then 0.3% larger, and its gap on the k-mesh is 3.48 eV."], "in_general": "Perturbation theory gives the electronic permittivity and, except in most magnets, the Born charges. Where it can't take the ground state's functional, another stands in. Harmonic vibrations give the ions' part. Against measurements, r²SCAN's electronic permittivity was typically 5% off (HSE06's 2%), at worst 31% high or 66% low, and the top frequency 3%. Across 120 crystals, r²SCAN's static permittivity was typically 4% off below 20, and 21% above. Our DFT code gives the electrons' response and force constants. A repeat uses VASP. Our own scripts take slopes where runs give only forces or Berry phases, impose symmetry and sum rules, find the modes, and apply Gonze and Lee's formulas."}, "notes": ["A magnet's response isn't set up here in r²SCANh, so the crystal was relaxed again in r²SCAN. Its cell is then 0.3% larger, and its gap on the k-mesh is 3.48 eV."], "caution": "Some of these results are doubtful; see the notes after them.", "values": {"electronic_permittivity": "4.1 (in HSE06, on the structure from r²SCAN)", "static_permittivity": 21.2, "refractive_index": "2.026 (in HSE06, on the structure from r²SCAN)", "birefringence": "0.022 (in HSE06, on the structure from r²SCAN)", "lowest_optical_vibration_at_Γ_in_cm⁻¹": "51 (in r²SCAN)", "highest_vibration_at_Γ_without_the_longitudinal_shift_in_cm⁻¹": "589 (in r²SCAN)", "highest_vibration_at_Γ_with_the_longitudinal_shift_in_cm⁻¹": 594}, "structure": {"cell": {"a": 12.455, "b": 5.759, "c": 7.145}, "sites": [["Ba", "4c", 0.0997, 0.25, 0.0765], ["Gd", "4c", 0.2076, 0.25, 0.619], ["Gd", "4c", 0.4254, 0.25, 0.8985], ["Zn", "4c", 0.3499, 0.25, 0.3089], ["O", "4c", 0.4005, 0.25, 0.5699], ["O", "8d", 0.0656, 0.5052, 0.6678], ["O", "8d", 0.225, 0.0037, 0.3549]], "relaxed_in": "r²SCANh", "starting_structure": "a measured one from the Crystallography Open Database"}, "notes_on_the_results": {"notes": ["Our DFT code calculated the vibrations at Γ and the Born charges in r²SCAN, from the forces and the Berry phases with atoms moved, for the relaxed crystal, in its magnetic order. Perturbation theory here doesn't take that functional with spin, so the electronic permittivity is HSE06's, on the same structure. The field's k-mesh was a little too coarse. So the response is corrected by half of the change that PBEsol shows from that mesh to a converged one, since HSE06's electronic permittivity changed by about that share in our tests. Uncorrected, its mean is 4.06. In our tests HSE06's electronic permittivity was 5% below the measured one in MnO, and 7 to 25% below PBEsol+U's in four oxides.", "Electronic permittivity ε∞, with the ions held: 4.15 along a, 4.10 along b and 4.06 along c, with a mean of 4.10. Well below the gap and above the vibrations, the mean gives a refractive index of 2.026, and the birefringence is 0.022.", "Born charges in e, as means over directions, with their range over an element's sites: Ba +2.79, Gd +3.83 to +3.91, Zn +2.12, O −2.57 to −2.50.", "Static permittivity, with the ions free and the cell held: 20.0 along a, 24.0 along b and 19.8 along c, with a mean of 21.2. Of the 17.1 that the ions add to the mean, 2.28 comes from the vibration at 286 cm⁻¹ (kinetic energy 79% O and 14% Zn), 2.11 from that at 206 cm⁻¹ (91% O) and 1.99 from that at 86 cm⁻¹ (46% Ba, 40% O and 13% Gd). The lowest vibration that adds 0.1 or more is at 68 cm⁻¹ (74% Ba and 22% Gd), and adds 0.28. The polar vibrations' mean frequency, weighted by what each adds and taken over inverse squares, is 142 cm⁻¹.", "Optical vibrations at Γ, without the longitudinal shift, run from 51 to 589 cm⁻¹, and number 105. The lowest one's kinetic energy is 51% Gd, 23% O and 18% Ba, and the highest one's 99% O. With the field that a long polar wave brings, the highest frequency in any direction is 594 cm⁻¹, and that vibration's kinetic energy is 92% O.", "For comparison, the crystal was relaxed again and calculated wholly in PBEsol. Its volume there is 2.2% smaller. That gives a mean electronic permittivity of 4.92 and a static one of 23.7, with the lowest vibration at 51 cm⁻¹."], "on_the_method": {"caveats": ["Our DFT code calculated the vibrations at Γ and the Born charges in r²SCAN, from the forces and the Berry phases with atoms moved, for the relaxed crystal, in its magnetic order. Perturbation theory here doesn't take that functional with spin, so the electronic permittivity is HSE06's, on the same structure. The field's k-mesh was a little too coarse. So the response is corrected by half of the change that PBEsol shows from that mesh to a converged one, since HSE06's electronic permittivity changed by about that share in our tests. Uncorrected, its mean is 4.06. In our tests HSE06's electronic permittivity was 5% below the measured one in MnO, and 7 to 25% below PBEsol+U's in four oxides."]}}, "run_times": {"this_calculation": ["Our DFT code, r²SCAN single point (36 atoms, 16 k-points, spin-polarised): 56 s on 4 vCPUs (AMD EPYC).", "Our DFT code, r²SCAN single point (36 atoms, 80 k-points, spin-polarised): 58 s on 16 vCPUs (AMD EPYC).", "Our DFT code, r²SCAN relaxation (36 atoms, 16 k-points, spin-polarised, 5 steps): 30 s on 16 vCPUs (AMD EPYC).", "Our DFT code, r²SCAN single point with band energies, 4 runs (36 atoms, 80 k-points, spin-polarised): from 52 s (bands at 15 k-points) to 3.1 min (bands at 58 k-points) on 16 vCPUs, summing to 7.4 min.", "Our DFT code, r²SCAN finite-difference Γ-point phonons with their ground state (36 atoms, 16 k-points, spin-polarised): 35 min on 16 vCPUs (AMD EPYC).", "Our DFT code, r²SCAN single point with Berry-phase polarisation, 33 runs (36 atoms, 32 k-points, spin-polarised): 2.4 to 8.7 min each on 16 vCPUs, summing to 2.2 h.", "Our DFT code, HSE06 single point (36 atoms, 6 k-points, spin-polarised): 87 s on 16 vCPUs (AMD EPYC).", "Our DFT code, HSE06 DFPT permittivity and Born charges with their ground state (36 atoms, 6 k-points, spin-polarised): 26 min on 32 vCPUs (AMD EPYC).", "Our DFT code, PBEsol single point (36 atoms, 16 k-points, spin-polarised): 50 s on 4 vCPUs (AMD EPYC).", "Our DFT code, PBEsol single point, 2 runs (36 atoms, 80 k-points, spin-polarised): 38 to 58 s each on 16 vCPUs.", "Our DFT code, PBEsol single point with band energies, 8 runs (36 atoms, 80 k-points, spin-polarised): from 38 s (bands at 6 k-points) to 2.3 min (bands at 16 k-points) on 16 vCPUs, summing to 11 min.", "Our DFT code, PBEsol DFPT permittivity and Born charges with their ground state, 2 runs (36 atoms, spin-polarised): 1.9 min (6 k-points) and 12 min (36 k-points, 144-point k-mesh for the field's response in a reduced basis) on 16 vCPUs (AMD EPYC).", "Our DFT code, PBEsol relaxation (36 atoms, 16 k-points, spin-polarised, 6 steps): 29 s on 16 vCPUs (Intel Xeon).", "Our DFT code, PBEsol DFPT Γ-point phonons, permittivity and Born charges with their ground state (36 atoms, 36 k-points, 144-point k-mesh for the field's response in a reduced basis, spin-polarised): 1.9 h on 16 vCPUs (AMD EPYC).", "Together these used 99 vCPU-hours."]}}